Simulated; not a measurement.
{"formula": "HfNbPt4", "space_group": "C2/m", "property": "Bader charges", "method": {"name": "r²SCAN, with Bader's analysis of the density", "program": "our DFT code", "known_error": "In our tests on over 100 crystals, our DFT code's and VASP's mean charges of an element differed by 0.01 e in the median, and by about 0.3 e at most, in perchlorates, where our DFT code's match a calculation with all the electrons."}, "notes": ["A Bader charge is not an oxidation state: in a salt it's usually smaller, and in an alloy it also counts how the atoms share the space.", "Our own script averages the atoms' charges, and gives any maximum of the density on a bond between two like atoms of a non-metal or metalloid to those atoms.", "Electrons between the atoms, as in an electride, count as an atom's unless the density has a maximum there.", "The values leave out spin–orbit coupling."], "structure": {"cell": {"a": 9.203, "b": 3.426, "c": 6.844, "beta": 111.83}, "sites": [["Hf", "2a", 0, 0, 0], ["Nb", "2c", 0, 0, 0.5], ["Pt", "4i", 0.3379, 0, 0.1777], ["Pt", "4i", 0.3405, 0, 0.6628]], "relaxed_in": "r²SCAN", "starting_structure": "a calculated one from the Alexandria database"}, "values": {"mean_charges_e": {"Hf": 1.96, "Nb": 1.69, "Pt": -0.91}, "mean_basin_volumes_Å3": {"Hf": 11.8, "Nb": 11.9, "Pt": 19.1}}, "ground_state": {"method": "r²SCAN", "program": "our DFT code", "energy_above_hull_meV_per_atom": 58, "magnetic_order": "none"}, "run_times": {"this_property": ["Our DFT code, r²SCAN single point with Bader charges (6 atoms, 972 k-points): 30 s on 4 vCPUs (Intel Xeon)."]}}